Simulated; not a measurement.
{"formula": "KOH", "space_group": "P2_1/c", "property": "the cohesive energy", "method": {"name": "diffusion Monte Carlo on cohesion, starting from the crystal as relaxed in r²SCAN", "program": "QMCPACK 4.4.0; Quantum ESPRESSO 7.5", "as_run": ["QMCPACK calculated the energy by diffusion Monte Carlo, with the nodes of LDA's orbitals, for the structure that r²SCAN relaxed, and moved no atom."], "by_quantity": ["cohesive energy: diffusion Monte Carlo"], "in_general": "Fixed-node diffusion Monte Carlo on LDA's orbitals with ccECP pseudopotentials, extrapolated from two supercells and two time steps, without vibrations or spin–orbit coupling. In our tests this set-up missed twelve simple crystals' measurements without zero-point energy (Goldzak et al., 2022) by 0.05 eV per atom on average and 0.12 at most. r²SCAN's average was 0.06. This set-up missed some compounds of Ti or later groups' metals by up to 0.8. Quantum ESPRESSO gives the crystal's orbitals and size corrections, and QMCPACK its energy. The free atoms are QMCPACK's on PySCF's orbitals, or PySCF's alone for H, Li, Be, Na and Mg. Our own scripts extrapolate the energies.", "caveats": ["The error is that of the walks' statistics and of the extrapolation from two supercells to an endless crystal, with an allowance for the fixed nodes and the pseudopotentials. That allowance, 0.06 eV per atom, mostly cancels between two forms of one formula. But a run scatters by about 0.02, or about its statistical error where that is larger, and such scatter doesn't cancel.", "When hot, KOH is cubic, with its OH ions oriented at random. This is an ordered monoclinic form."]}, "notes": ["QMCPACK calculated the energy by diffusion Monte Carlo, with the nodes of LDA's orbitals, for the structure that r²SCAN relaxed, and moved no atom.", "The error is that of the walks' statistics and of the extrapolation from two supercells to an endless crystal, with an allowance for the fixed nodes and the pseudopotentials. That allowance, 0.06 eV per atom, mostly cancels between two forms of one formula. But a run scatters by about 0.02, or about its statistical error where that is larger, and such scatter doesn't cancel. The statistical error is a chosen aim, which longer walks would lower."], "values": {"cohesive_energy_by_diffusion_Monte_Carlo_in_eV_per_atom": 3.46, "correction_by_diffusion_Monte_Carlo_to_the_cohesive_energy_in_eV_per_atom": 0.01}, "structure": {"cell": {"a": 5.609, "b": 3.967, "c": 7.843, "beta": 110.88}, "sites": [["K", "4e", 0.2201, 0.2486, 0.4308], ["O", "4e", 0.2889, 0.7309, 0.1997], ["H", "4e", 0.4318, 0.6129, 0.733]], "relaxed_in": "r²SCAN", "starting_structure": "a measured one, of the deuterated compound, from the Crystallography Open Database"}, "notes_on_the_results": {"notes": ["Cohesive energy by diffusion Monte Carlo: 3.46 ± 0.08 eV per atom, from free atoms with the same pseudopotentials, without zero-point motion.", "r²SCAN itself gives 3.45 eV per atom, so the correction by diffusion Monte Carlo is 0.01 ± 0.08.", "The walks were in supercells of 24 and 72 atoms at a time step of 0.025 Ha⁻¹, and in the smaller at 0.05 too. Their cohesive energies were first corrected in LDA, by +0.000 and −0.001 eV per atom for their k-points, and by −0.258 and −0.086 for their size, after Kwee, Zhang and Krakauer (2008). The extrapolation to an endless crystal then changes the larger's by +0.043, and that to no time step by −0.061. The walks' statistics alone give an error of 0.017."], "on_the_method": {"uncertainty_of_the_calculation": {"cohesive energy": "0.08 eV per atom"}}}, "run_times": {"this_calculation": ["Quantum ESPRESSO, LDA ground states without and with the KZK finite-size correction (12 atoms, 96 k-points, 420 Ry cutoff): 4.8 min on 16 vCPUs (AMD EPYC)."]}}